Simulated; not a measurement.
{"formula": "RhPd12Cu3", "space_group": "P4/mmm", "property": "magnetocrystalline anisotropy and orbital moments", "method": {"name": "r²SCAN with spin–orbit coupling, in the projected form, by second variation, summed by tetrahedra", "program": "dft", "known_error": "On 20 ferromagnetic metals in our tests, given their measured structures and orders, it had the measured easy direction for 16 and the anisotropy constant within a factor of two for 10, but another order can reverse its sign. r²SCAN has no unique form for spins that can tilt. On 60 random magnets with small cells, in the DFT code but with smearing, older PAW data and coarser k-meshes, the spin–orbit part in its multicollinear form, which we trust less, differed from the projected form's by a median of 21%, and had the other sign for 6. In the projected form, second variation came within 10% of self-consistent runs for 56 of the 58 of those that had both."}, "notes": ["The anisotropy is for 0 K, and includes the dipolar energy. We haven't tested the orbital moments against measurements.", "An element's sites are numbered as they come in the structure.", "The remaining notes are on the crystal's structure and ground state.", "r²SCAN can give a metal moments that are too large, or that the real one lacks, and can choose the wrong order."], "caution": "The crystal's structure or ground state is in some doubt; see the notes after the results.", "structure": {"cell": {"a": 3.857, "c": 15.38}, "sites": [["Rh", "1a", 0, 0, 0], ["Pd", "1c", 0.5, 0.5, 0], ["Pd", "1d", 0.5, 0.5, 0.5], ["Pd", "2h", 0.5, 0.5, 0.2522], ["Pd", "4i", 0, 0.5, 0.1278], ["Pd", "4i", 0, 0.5, 0.3762], ["Cu", "1b", 0, 0, 0.5], ["Cu", "2g", 0, 0, 0.2527]], "relaxed_in": "r²SCAN", "starting_structure": "a calculated one from the Alexandria database"}, "values": {"anisotropy_constant_MJ_per_m3": -0.37, "anisotropy_energy_meV_per_magnetic_atom": -0.53, "easy_plane_at_right_angles_to": "c", "direction_is_clear_of_the_k_point_error": true, "spin_magnetisation_T": 0.2, "orbital_moments_μB": {"spins along c": {"Rh": 0.102, "Pd1": 0.041, "Pd2": 0.011, "Pd3": 0.022, "Pd4": 0.04, "Pd5": 0.014}, "spins along a": {"Rh": 0.118, "Pd1": 0.043, "Pd2": 0.007, "Pd3": 0.028, "Pd4": 0.037, "Pd5": 0.014}}}, "ground_state": {"method": "r²SCAN", "program": "dft", "energy_above_hull_meV_per_atom": 21, "magnetic_order": "ferromagnetic", "kind_of_order_is_decided_in_this_method": false}, "notes_on_the_results": {"notes": ["Spin–orbit coupling is added to the collinear state by second variation. In r²SCAN the spin moments within atomic spheres are Rh 1.21, Pd1 0.36, Pd2 0.10, Pd3 0.22, Pd4 0.35, Pd5 0.14 μB. The magnetic atoms are taken to be those of Rh.", "The spins lie in the plane at right angles to c. Along c they cost 0.53 meV per magnetic atom more, so K = −0.371 MJ/m³, to within about 0.093 from the k-points and how they are summed.", "In meV per magnetic atom, the energy along a less that along c is made of −0.250 from spin–orbit coupling in second variation with smearing, −0.267 from removing the smearing and −0.013 from the dipolar fields between the atoms (without a sample's shape). Half the change in each element's spin–orbit energy is Rh +0.239, Pd −0.328, Cu −0.016. That splits what two elements cause together equally between them, and would add up to the first part if second order were exact. Here the shares add up to −0.105, which is far from it, so they are at best a rough guide to which element causes the anisotropy.", "Orbital moments are means over a site's atoms, projected on orthogonalised (Löwdin) atomic orbitals, in second variation, and positive where parallel to the atom's spin.", "The anisotropy field 2|K|/M would be 4.7 T, but no field, magnetic hardness or energy product is given as a value where μ₀M is under 0.2 T.", "The dipolar part is summed over the spin density of the run without spin–orbit coupling. It leaves out each atom's field on itself, taking an atom to be all the points that lie nearest to it.", "In its projected form, r²SCAN sees the spin density only along the direction that is being tested, so a tilt of the spins away from that direction has no exchange field.", "By the DFT code's own check, second variation's spin–orbit part may be off even in sign, through terms of higher order in the coupling or too coarse a k-mesh.", "The finest k-mesh has 5,400 points. The directions' energies are summed on it by tetrahedra, which have no smearing but converge more slowly with the k-mesh. The density, the spin and orbital moments and the elements' shares have a Gaussian smearing of 0.1 eV. The PAW data and the cutoff, of 495 eV, are the defaults of the DFT code.", "The remaining notes are on the crystal's structure and ground state.", "The magnetic order is undecided, since the lowest states are too close to rank with confidence.", "The ground state leaves out spin–orbit coupling, which is strong on Rh, and can change or remove the moments, and with them the order and any gap."]}, "run_times": {"this_property": ["r²SCAN single point (16 atoms, 200 k-points, spin-polarised): 29 s on 8 vCPUs (Intel Xeon).", "NumPy and SciPy, dipolar sum over the spin density: 8 s on 8 vCPUs (Intel Xeon).", "r²SCAN single point with force-theorem magnetic anisotropy, continued from the converged state, 2 runs (16 atoms, 200 k-points, spin-polarised): 5.2 min (1,600-point k-mesh for the non-self-consistent bands) and 9.1 min (5,400-point k-mesh for the non-self-consistent bands) on 8 vCPUs (Intel Xeon).", "Together these used 2.0 vCPU-hours."]}}